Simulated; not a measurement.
{"formula": "Ba5BiSbO2", "space_group": "P4/mmm", "property": "Mössbauer parameters", "of": {"nucleus": "121Sb"}, "method": {"name": "r²SCAN+rVV10", "program": "dft", "known_error": "In our tests its isomer shifts missed 16 measured ones by 0.5 mm/s on average, and its quadrupole couplings missed 83 measured ones of various elements, three of them Sb's, by 10% in the median."}, "notes": ["The parameters are for atoms at rest. Velocities are for the γ ray of 37.13 keV. The coupling is eQVzz, for the ground level's tabulated quadrupole moment Q of −543 mb (Stone, IAEA, INDC(NDS)-0833, 2021).", "The isomer shift is against InSb, from the density at the nucleus by a straight line that is fitted to the measured shifts of 16 sites. In our tests that line put InSb itself at +0.47 mm/s, and not at zero. How well it ranks similar crystals hasn't been tested.", "Spin–orbit coupling is left out, which can move the gradients at and beside Bi and Sb. In our tests it moved some heavy elements' by next to nothing, and Bi's in Bi₂Se₃ by over half.", "The remaining notes are on the crystal's structure and ground state.", "The ground state's two gaps alone don't show whether spin–orbit coupling has inverted the bands.", "Without spin–orbit coupling, the gap in r²SCAN+rVV10 of a compound of Pb, Bi or Po can be far wider than the real one, as it is in PbTe and Bi₂Te₃.", "With spin–orbit coupling a gap in r²SCAN+rVV10 is usually too narrow, unless the bands are inverted, so it needn't be nearer the real one than the gap without."], "structure": {"cell": {"a": 5.344, "c": 10.566}, "sites": [["Ba", "1a", 0, 0, 0], ["Ba", "4i", 0, 0.5, 0.2788], ["Bi", "1d", 0.5, 0.5, 0.5], ["Sb", "1c", 0.5, 0.5, 0], ["O", "2g", 0, 0, 0.2408]], "relaxed_in": "r²SCAN+rVV10", "starting_structure": "a calculated one from the Alexandria database"}, "values": {"sites": {"Sb": {"isomer_shift_mm_per_s": 1.16, "quadrupole_coupling_mm_per_s": -2.49, "Vzz_1e21_V_per_m2": 5.69, "asymmetry": 0, "Vzz_axis": "along c"}}}, "ground_state": {"method": "r²SCAN+rVV10", "program": "dft", "energy_above_hull_meV_per_atom": 54, "magnetic_order": "none"}, "notes_on_the_results": {"notes": ["By Löwdin's projections, Sb's valence shell holds 1.57 s and 3.98 p electrons, of which the p orbital along the axis of Vzz holds 1.30 electrons, and the two across it 1.34 each on average. These counts move charge from anions to cations, so they compare only between sites with like neighbours, and to about 0.03 electron. In our tests an imbalance of under 0.2 electron followed the gradient poorly. In a few test crystals an s electron was worth about −19 mm/s of shift, and a p electron +1."]}, "run_times": {"this_property": ["r²SCAN+rVV10 single point with electric field gradients (9 atoms, 128 k-points): 14 s on 4 vCPUs (AMD EPYC).", "r²SCAN+rVV10 single point (9 atoms, 128 k-points): 19 s on 4 vCPUs (AMD EPYC).", "Together these used 2.2 vCPU-minutes."]}}